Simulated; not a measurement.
{"material": "amorphous Zr₇₀Al₃₀ oxide", "nominal_atomic_percent": {"Al": 10.53, "O": 64.91, "Zr": 24.56}, "how_its_cells_were_made": "The learned potential PET-MAD-S 1.6 cooled 6 melts of about 98 atoms (starting temperature 3600 to 3900 K) at 80 to 87 K/ps, with its pressure corrected to DFT's, to 45% of their starting temperature, and then to 300 K in a few ps. VASP, in r²SCAN+rVV10 without spin, then relaxed each glass's atoms and volume at 0 K. Springs kept the hot anions from pairing. So fast a quench leaves more disorder than a real glass has, and the composition may really crystallise or unmix.", "cell": "Number 2 of 6. One cell's values scatter about the glass's.", "atoms_in_the_cell": {"Al": 10, "O": 63, "Zr": 24}, "structure": {"method": "A learned potential's quench, last relaxed in r²SCAN+rVV10 by our DFT code.", "cubic_cell_side_angstrom": 10.552, "positions_angstrom": {"Al": [[9.75, 3.32, 5.35], [4.9, 1.37, 6.32], [8.43, 9.16, 1.31], [8.14, 5.77, 1.1], [6.72, 5.44, 8.83], [7.55, 4.22, 3.34], [0.82, 8.1, 7.14], [1.07, 1.77, 4.31], [3.45, 1.09, 2.73], [2.58, 5.14, 1.73]], "O": [[2.41, 1.24, 1.35], [2.55, 6.74, 1.06], [0.0, 2.19, 0.84], [4.89, 2.08, 2.52], [1.12, 5.49, 2.79], [8.53, 2.0, 5.71], [2.73, 2.34, 8.25], [5.78, 1.78, 4.88], [4.4, 7.77, 3.99], [0.02, 3.08, 3.73], [7.69, 7.49, 1.71], [5.22, 8.94, 8.73], [6.08, 4.62, 4.42], [6.27, 9.67, 4.86], [3.5, 10.02, 3.39], [7.15, 7.26, 5.06], [7.56, 10.05, 7.71], [2.29, 8.29, 8.48], [8.88, 4.01, 0.2], [10.15, 9.4, 7.68], [4.0, 2.91, 6.3], [8.95, 10.17, 5.12], [2.71, 4.65, 5.06], [8.88, 1.55, 8.79], [9.8, 8.53, 0.07], [6.72, 4.74, 1.72], [1.6, 4.09, 0.78], [10.34, 6.93, 8.31], [8.24, 4.83, 7.87], [3.84, 3.38, 10.32], [5.77, 1.73, 7.82], [5.7, 5.01, 7.33], [0.64, 0.36, 3.39], [2.22, 7.12, 6.3], [1.66, 7.87, 3.53], [7.35, 9.28, 10.27], [0.54, 2.01, 6.02], [9.05, 0.29, 1.04], [6.53, 1.57, 0.23], [0.27, 4.63, 6.08], [8.48, 4.47, 4.95], [4.67, 7.64, 6.46], [1.44, 9.53, 5.83], [1.24, 0.44, 9.81], [5.24, 7.26, 1.84], [1.77, 9.1, 1.0], [4.0, 4.46, 2.41], [9.92, 8.79, 2.49], [4.3, 10.3, 6.44], [5.12, 6.37, 9.42], [3.08, 4.95, 7.95], [6.22, 3.93, 9.64], [4.35, 9.16, 0.59], [7.72, 6.41, 9.99], [10.38, 7.45, 5.56], [7.29, 9.84, 2.62], [0.66, 3.71, 8.71], [2.76, 2.05, 4.06], [4.1, 0.74, 9.62], [7.82, 2.48, 2.89], [8.92, 5.2, 2.62], [10.16, 5.95, 0.5], [7.4, 7.28, 7.62]], "Zr": [[10.4, 4.02, 1.85], [5.42, 3.36, 1.02], [3.7, 6.85, 7.97], [8.83, 8.34, 8.84], [3.34, 8.96, 5.3], [8.52, 1.99, 0.1], [3.47, 8.24, 2.22], [5.9, 7.81, 0.04], [7.4, 0.87, 4.09], [6.43, 8.12, 3.41], [2.87, 9.78, 9.79], [10.52, 9.14, 4.43], [1.94, 3.58, 6.87], [9.26, 0.66, 7.04], [0.55, 7.44, 1.44], [6.33, 8.75, 6.64], [0.51, 0.18, 1.31], [7.23, 5.51, 6.07], [5.98, 0.27, 9.26], [1.95, 2.43, 10.12], [4.63, 3.45, 8.38], [9.85, 5.08, 9.05], [1.21, 6.03, 4.83], [4.36, 3.53, 4.26]]}}, "density": {"method": "The volume that VASP's r²SCAN+rVV10 gave after the learned potential's quench.", "known_error": "It was 4% from the measured density (root mean square) in 45 oxide glasses and dense films.", "g_per_cm3": 4.9}, "thermal_conductivity": {"method": "Calculated by the harmonic theory of Allen and Feldman, in r²SCAN+rVV10 without spin, by our plane-wave PAW DFT code. That relaxed the cell's atoms again at its volume, to 0.003 eV/Å, and found its force constants by perturbation theory, at 500 eV and Γ. They were interpolated to 4×4×4 wavevectors, with the long-ranged forces of the Born charges. A mode's diffusivity sums its couplings to the others by the heat flux, and we gave that sum's delta function a Gaussian's standard deviation of 1.3 meV, which is four spacings of the lower half of the modes. The modes have Bose–Einstein statistics, and the structure is frozen at every temperature. Anharmonicity, the long free paths of sound waves, any electrons' heat and a film's interfaces are left out.", "known_error": "It usually reads low, and it failed its check on films. For about 55 bulk oxide glasses at room temperature, it gave a median 0.8 of the measured value, and 0.65 to 1.1 for eight in ten. About a quarter of those were measured as diffusivities, which we multiplied by our own heat capacities. For 19 oxide and nitride films the median was 0.8 too, but that range was 0.5 to 1.6, and it predicted the changes between one laboratory's films no better than assuming none. In–Zn and In–Ga–Zn oxides read 0.45 to 0.75, and no oxide of Hf or Zr could be checked. Other temperatures are nearly unchecked, and the cold values can be much lower still, as Si₃N₄'s was at 100 K.", "at_300_k_w_per_m_k": 1.03, "along_x_y_and_z_at_300_k_w_per_m_k": [0.97, 1.01, 1.13], "by_temperature_w_per_m_k": {"100 K": 0.466, "150 K": 0.678, "200 K": 0.837, "250 K": 0.952, "300 K": 1.03, "400 K": 1.14, "500 K": 1.2, "600 K": 1.23}}, "dielectric_response": {"method": "Perturbation theory in r²SCAN+rVV10 by our DFT code, on a shifted 2×2×2 mesh, with the ions' part from the harmonic modes at Γ. One soft mode can dominate that part in a cell.", "known_error": "These weren't themselves checked against measurements. In 356 oxide cells both constants were a median 2% above those of a method in VASP, whose static constant erred by about 25% against measured oxides. That one was 1.6 to 1.8 times too high for five of nine films with much La or Zr, and only 0.4 to 0.6 of the four highest measured constants, those of Nb₂O₅, SrTa₂O₆, LaLuO₃ and a bismuth borate.", "electronic_dielectric_constant": 4.18, "static_dielectric_constant": 18.7, "mean_born_charges_e": {"Al": 3.01, "O": -2.37, "Zr": 4.97}}, "run_times": ["r²SCAN+rVV10 relaxation, perturbation theory with a field and Allen–Feldman sums in our DFT code (97 atoms): 422 s on 16 vCPUs (AMD EPYC)."]}